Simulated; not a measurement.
{"formula": "NiSi2", "space_group": "Cmce", "property": "shifts of the vibrations at Γ with pressure", "method": {"name": "harmonic modes at Γ, from force constants by perturbation theory in r²SCAN, in cells with 2% less and more volume, with the shape and atoms relaxed", "program": "The DFT code, with our own scripts for the modes and their slopes", "known_error": "In our only test on a metal, Sb, the slope was nearly twice the measured one, while in 14 insulators without moments, half of 62 measured slopes, all under 10 cm⁻¹ per GPa, were met within 0.4."}, "notes": ["A Grüneisen parameter is −d ln ν/d ln V, and a slope is that times the frequency over the bulk modulus, both at zero pressure and 0 K.", "In our tests, two codes' Grüneisen parameters differed by up to 0.15 for lines above 170 cm⁻¹, and mostly by up to 0.4 for those from 90 to 150, and none under 90 was compared. For a line near 90 cm⁻¹ that pressure softens fast, they were −5.9 and −4.4.", "In our tests on 20 non-magnetic metals in r²SCAN, 1.5 times the k-points along each axis changed the highest line's Grüneisen parameter by 3% or less in 18, and by 10 and 14% in the other two.", "The k-points can move a metal's low modes far: in our tests a denser mesh raised one by half in one metal, and made a large imaginary one real in another."], "caution": "Some of these results are doubtful; see the notes after them.", "values": {"highest_mode_slope_cm-1_per_GPa": 4.0, "highest_mode_gruneisen_parameter": 1.56, "least_gruneisen_parameter_of_modes_from_50_cm-1": 1.0, "modes": [{"frequency_cm-1": 117, "symmetry": "B1g", "allowed_in": "Raman", "gruneisen_parameter": 2.8, "slope_cm-1_per_GPa": 2.0, "kinetic_energy_and_motion": "Ni 81%, Si 19%"}, {"frequency_cm-1": 123, "symmetry": "B2g", "allowed_in": "Raman", "gruneisen_parameter": 2.4, "slope_cm-1_per_GPa": 1.8, "kinetic_energy_and_motion": "Ni 80%, Si 20%"}, {"frequency_cm-1": 157, "symmetry": "B1u", "allowed_in": "infrared", "gruneisen_parameter": 1.0, "slope_cm-1_per_GPa": 0.9, "kinetic_energy_and_motion": "Ni 66%, Si 34%"}, {"frequency_cm-1": 163, "symmetry": "Au", "allowed_in": "neither Raman nor infrared", "gruneisen_parameter": 1.8, "slope_cm-1_per_GPa": 1.8, "kinetic_energy_and_motion": "Ni 91%"}, {"frequency_cm-1": 168, "symmetry": "B1g", "allowed_in": "Raman", "gruneisen_parameter": 1.4, "slope_cm-1_per_GPa": 1.5, "kinetic_energy_and_motion": "Ni 80%, Si 20%"}, {"frequency_cm-1": 184, "symmetry": "B2u", "allowed_in": "infrared", "gruneisen_parameter": 1.96, "slope_cm-1_per_GPa": 2.2, "kinetic_energy_and_motion": "Si 58%, Ni 42%"}, {"frequency_cm-1": 219, "symmetry": "B2g", "allowed_in": "Raman", "gruneisen_parameter": 1.82, "slope_cm-1_per_GPa": 2.5, "kinetic_energy_and_motion": "Ni 93%"}, {"frequency_cm-1": 221, "symmetry": "B1g", "allowed_in": "Raman", "gruneisen_parameter": 1.55, "slope_cm-1_per_GPa": 2.1, "kinetic_energy_and_motion": "Si 95%"}, {"frequency_cm-1": 224, "symmetry": "B1u", "allowed_in": "infrared", "gruneisen_parameter": 1.15, "slope_cm-1_per_GPa": 1.6, "kinetic_energy_and_motion": "Si 82%, Ni 18%"}, {"frequency_cm-1": 238, "symmetry": "B3u", "allowed_in": "infrared", "gruneisen_parameter": 2.45, "slope_cm-1_per_GPa": 3.6, "kinetic_energy_and_motion": "Si 71%, Ni 29%; stretches Ni–Si"}, {"frequency_cm-1": 245, "symmetry": "Au", "allowed_in": "neither Raman nor infrared", "gruneisen_parameter": 2.26, "slope_cm-1_per_GPa": 3.4, "kinetic_energy_and_motion": "Si 100%; stretches Si–Si and Ni–Si"}, {"frequency_cm-1": 249, "symmetry": "B2u", "allowed_in": "infrared", "gruneisen_parameter": 1.89, "slope_cm-1_per_GPa": 2.9, "kinetic_energy_and_motion": "Si 56%, Ni 44%"}, {"frequency_cm-1": 249, "symmetry": "Ag", "allowed_in": "Raman", "gruneisen_parameter": 1.98, "slope_cm-1_per_GPa": 3.0, "kinetic_energy_and_motion": "Si 96%"}, {"frequency_cm-1": 254, "symmetry": "B3g", "allowed_in": "Raman", "gruneisen_parameter": 1.27, "slope_cm-1_per_GPa": 2.0, "kinetic_energy_and_motion": "Ni 62%, Si 38%"}, {"frequency_cm-1": 261, "symmetry": "B3u", "allowed_in": "infrared", "gruneisen_parameter": 2.13, "slope_cm-1_per_GPa": 3.4, "kinetic_energy_and_motion": "Si 85%"}, {"frequency_cm-1": 265, "symmetry": "B1u", "allowed_in": "infrared", "gruneisen_parameter": 2.28, "slope_cm-1_per_GPa": 3.7, "kinetic_energy_and_motion": "Si 87%"}, {"frequency_cm-1": 275, "symmetry": "B2u", "allowed_in": "infrared", "gruneisen_parameter": 2.04, "slope_cm-1_per_GPa": 3.4, "kinetic_energy_and_motion": "Si 71%, Ni 29%; stretches Ni–Si"}, {"frequency_cm-1": 280, "symmetry": "B2g", "allowed_in": "Raman", "gruneisen_parameter": 1.83, "slope_cm-1_per_GPa": 3.1, "kinetic_energy_and_motion": "Si 92%"}, {"frequency_cm-1": 287, "symmetry": "Ag", "allowed_in": "Raman", "gruneisen_parameter": 1.98, "slope_cm-1_per_GPa": 3.5, "kinetic_energy_and_motion": "Si 98%; stretches Ni–Si"}, {"frequency_cm-1": 291, "symmetry": "Ag", "allowed_in": "Raman", "gruneisen_parameter": 1.92, "slope_cm-1_per_GPa": 3.4, "kinetic_energy_and_motion": "Ni 88%"}, {"frequency_cm-1": 304, "symmetry": "B3g", "allowed_in": "Raman", "gruneisen_parameter": 1.85, "slope_cm-1_per_GPa": 3.4, "kinetic_energy_and_motion": "Si 100%; stretches Si–Si and Ni–Si"}, {"frequency_cm-1": 328, "symmetry": "B1u", "allowed_in": "infrared", "gruneisen_parameter": 2.13, "slope_cm-1_per_GPa": 4.3, "kinetic_energy_and_motion": "Si 68%, Ni 32%; stretches Ni–Si"}, {"frequency_cm-1": 332, "symmetry": "B2u", "allowed_in": "infrared", "gruneisen_parameter": 2.19, "slope_cm-1_per_GPa": 4.5, "kinetic_energy_and_motion": "Si 66%, Ni 34%; stretches Ni–Si"}, {"frequency_cm-1": 341, "symmetry": "B1g", "allowed_in": "Raman", "gruneisen_parameter": 2.35, "slope_cm-1_per_GPa": 4.9, "kinetic_energy_and_motion": "Si 82%, Ni 18%; stretches Si–Si and Ni–Si"}, {"frequency_cm-1": 342, "symmetry": "B2g", "allowed_in": "Raman", "gruneisen_parameter": 2.31, "slope_cm-1_per_GPa": 4.8, "kinetic_energy_and_motion": "Si 81%, Ni 19%; stretches Si–Si and Ni–Si"}, {"frequency_cm-1": 352, "symmetry": "B1u", "allowed_in": "infrared", "gruneisen_parameter": 2.01, "slope_cm-1_per_GPa": 4.3, "kinetic_energy_and_motion": "Si 79%, Ni 21%; stretches Ni–Si"}, {"frequency_cm-1": 367, "symmetry": "Au", "allowed_in": "neither Raman nor infrared", "gruneisen_parameter": 2.08, "slope_cm-1_per_GPa": 4.7, "kinetic_energy_and_motion": "Si 91%; stretches Si–Si and Ni–Si"}, {"frequency_cm-1": 370, "symmetry": "B1g", "allowed_in": "Raman", "gruneisen_parameter": 2.07, "slope_cm-1_per_GPa": 4.7, "kinetic_energy_and_motion": "Si 85%, Ni 15%; stretches Si–Si and Ni–Si"}, {"frequency_cm-1": 372, "symmetry": "B3g", "allowed_in": "Raman", "gruneisen_parameter": 2.04, "slope_cm-1_per_GPa": 4.7, "kinetic_energy_and_motion": "Si 62%, Ni 38%; stretches Ni–Si"}, {"frequency_cm-1": 390, "symmetry": "B3u", "allowed_in": "infrared", "gruneisen_parameter": 1.9, "slope_cm-1_per_GPa": 4.5, "kinetic_energy_and_motion": "Si 95%; stretches Si–Si"}, {"frequency_cm-1": 394, "symmetry": "Ag", "allowed_in": "Raman", "gruneisen_parameter": 1.37, "slope_cm-1_per_GPa": 3.3, "kinetic_energy_and_motion": "Si 95%; stretches Si–Si"}, {"frequency_cm-1": 396, "symmetry": "B3g", "allowed_in": "Raman", "gruneisen_parameter": 1.64, "slope_cm-1_per_GPa": 4.0, "kinetic_energy_and_motion": "Si 100%"}, {"frequency_cm-1": 417, "symmetry": "B3g", "allowed_in": "Raman", "gruneisen_parameter": 1.56, "slope_cm-1_per_GPa": 4.0, "kinetic_energy_and_motion": "Si 100%; stretches Si–Si and Ni–Si"}], "bulk_modulus_GPa": 163, "percent_change_of_axes_for_1_percent_of_volume": {"a": 0.37, "b": 0.31, "c": 0.32}}, "structure": {"cell": {"a": 10.132, "b": 5.471, "c": 5.469}, "sites": [["Ni", "8d", 0.1206, 0, 0], ["Si", "8e", 0.25, 0.2435, 0.25], ["Si", "8f", 0, 0.1545, 0.344]], "relaxed_in": "r²SCAN", "starting_structure": "a calculated one from the Alexandria database"}, "ground_state": {"method": "r²SCAN", "program": "dft", "energy_above_hull_meV_per_atom": 76, "magnetic_order": "none"}, "notes_on_the_results": {"notes": ["If it's really a metal, free electrons largely hide the infrared lines.", "A separate calculation of its harmonic spectrum, by frozen waves, found no imaginary mode at its own wavevectors.", "The remaining notes are on the crystal's structure and ground state.", "The crystal lies 76 meV per atom above another structure of this formula, a measured one (COD 1537763) in space group Fm-3m."]}, "run_times": {"this_property": ["r²SCAN relaxation in a fixed cell, 6 runs (12 atoms, 640 k-points): from 9 s (1 step) to 20 s (4 steps) on 16 vCPUs, summing to 86 s.", "r²SCAN DFPT Γ-point phonons with their ground state, 3 runs (12 atoms, 640 k-points): 14 to 21 min each on 16 vCPUs, summing to 48 min.", "Together these used 13 vCPU-hours."]}}